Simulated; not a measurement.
{"material": "Al0.75Sc0.25N with Zn on 4.17% of the cation sites and Hf on 4.17% of the cation sites, stress-free", "series": ["Wurtzites with 2 Zn on cation sites and 2 Hf on cation sites, in a cell of 48 formula units, stress-free: the host changes", "Al0.75Sc0.25N with 2 X on cation sites and 2 Hf on cation sites, in a cell of 48 formula units, stress-free: the element X changes", "Al0.75Sc0.25N with 2 Zn on cation sites and 2 X on cation sites, in a cell of 48 formula units, stress-free: the element X changes", "Al0.75Sc0.25N with n Zn on cation sites and n Hf on cation sites, in a cell of 48 formula units, stress-free: the number n changes"], "method": "Plane-wave PAW DFT in our DFT code, with static nuclei, in a neutral periodic cell of 48 formula units, Al32Sc12Hf2Zn2N48. Structures were searched with the learned potential PET-MAD, which also proposed the steps, and relaxed on r²SCAN+rVV10's forces at the k-point (¼, ¼, ¼). Values in r²SCAN, PBEsol and LDA are each relaxed again in that functional, on its own lattice, and HSE06's are single points on the r²SCAN+rVV10 structures. Energies, gaps and charges are taken on four k-points that include Γ, after a search for lower electronic states, which also tries spin in the main method, and in the others if the gap is narrow. A gap is between the last filled and the first empty level there, a defect's included. The smooth cutoff is centred at 570 eV, or 510 eV in HSE06. The cell's size and c/a are free, and it keeps its hexagonal shape. The cations are in one fixed quasi-random arrangement. Coordinations are Hoppe's effective ones, with their weighted bond lengths. The dopants' and vacancies' sites aren't searched again in the reversed state, so it can differ in energy. Uniform reversal is a climbing elastic band on which the columns of atoms along c are held in step. The atoms are otherwise free. A barrier is its top over the starting state. That top wasn't tested for a second unstable direction, so a lower way may lie beside it. The polarisation is half the charge that a reversal moves along c, by Berry phases. Those phases, and the images' and the reversed state's energies, are at (¼, ¼, ¼). The steepest slope is the field along c at which the band's own path would run downhill throughout. Nothing is relaxed in a field, so it only estimates the intrinsic coercive field. Real films switch by nuclei and moving walls, at lower fields. The free path holds no atoms, and its barrier depends on the cell's size. It was searched with PET-MAD, on which its way between the saddles rests. The other methods have only the saddle that is highest in the main one.", "known_errors": ["The checks against measurements give mean differences, for r²SCAN+rVV10 unless another method is named. Our marks were set beforehand. A value's is in brackets, and changes between compositions or stresses have to be within 50% of their size, with 80% going the right way.", "The polarisation, against the remanent one of AlScN, AlBN, AlYN, AlGdN, GaScN and ZnMgO films: 7% off on 15 values (mark 10%); the changes are 37% off; 6 of 6 go the right way. This met our marks.", "The steepest slope of a uniform reversal's energy against its polarisation, in stress-free cells, against alloy films' coercive fields: 4.0 times as large on 9 values (mark 50%). This missed our marks. In clamped AlScN it's 6 times. Films switch by nuclei and moving walls.", "That slope's relative changes, against those of coercive fields: the changes are 39% off; 12 of 14 go the right way. This met our marks.", "Barriers have no measured values. Other dopants weren't checked, nor the effects of vacancies.", "VASP's r²SCAN+rVV10 differs by 1% on 6 barriers (of 228 meV per formula unit on average).", "In undoped crystals, on 24 barriers (of 409 meV per formula unit on average), the differences from the RPA are 3% for r²SCAN+rVV10, 4% for r²SCAN, 8% for PBEsol, 4% for LDA and 2% for HSE06.", "The free path is searched twice, the second time harder, and the lower sound one is kept. ", "Our DFT code warns that the Berry phases' mesh is coarse, but 2×2×4 k-points changed 7 polarisations by 0.2% at most.", "Another quasi-random arrangement of the dopants changed 12 uniform barriers by 4% on average, and 19 meV per formula unit at most."], "starting_state": {"r²SCAN+rVV10": {"a_A": 3.248, "c_A": 5.013, "c_over_a": 1.543, "mean_u": 0.3924, "least_and_most_buckling_of_a_column_A": [0.33, 0.63], "volume_per_cation_site_A3": 22.9, "by_element": {"Al": {"coordination": 4.0, "bond_A": 1.903, "bader_charge_e": 2.49}, "Hf": {"coordination": 4.0, "bond_A": 2.037, "bader_charge_e": 2.32}, "Sc": {"coordination": 4.0, "bond_A": 2.078, "bader_charge_e": 1.89}, "Zn": {"coordination": 3.9, "bond_A": 2.044, "bader_charge_e": 1.08}, "N": {"coordination": 3.8, "bond_A": 1.942, "bader_charge_e": -2.28}}}, "gap_eV": {"r²SCAN+rVV10": 3.25, "HSE06": 4.11}}, "uniform_reversal": {"by the layered hexagonal structure": {"motion": "Each buckled layer flattens, and buckles the other way.", "barrier_meV_per_formula_unit": {"r²SCAN+rVV10": 98.9, "r²SCAN": 108.3, "PBEsol": 69.0, "LDA": 63.7, "HSE06": 96.8}, "polarisation_uC_per_cm2": {"r²SCAN+rVV10": 113.1, "r²SCAN": 113.6, "PBEsol": 111.5, "LDA": 112.2}, "steepest_slope_as_a_field_there_and_back_MV_per_cm": {"r²SCAN+rVV10": [14.0, 13.2], "r²SCAN": [15.1, 14.4], "PBEsol": [10.3, 9.9], "LDA": [9.8, 9.5]}, "reversed_state's_energy_meV_per_formula_unit": {"r²SCAN+rVV10": 10.6, "r²SCAN": 10.5, "PBEsol": 9.0, "LDA": 9.3}, "r²SCAN+rVV10": {"anions'_mean_travel_against_the_cations_A": 1.074, "effective_charge_of_an_anion_over_that_travel_e": -3.01, "images": {"charge_switched_uC_per_cm2": [0.0, 7.5, 18.3, 33.6, 55.1, 83.8, 115.9, 146.7, 173.7, 193.8, 208.2, 218.4, 226.2], "energy_meV_per_formula_unit": [0.0, 7.0, 27.1, 56.4, 84.0, 94.9, 93.8, 98.5, 87.6, 61.9, 35.6, 17.5, 10.6], "largest_force_left_eV_per_A": 0.05}}, "top": {"r²SCAN+rVV10": {"a_A": 3.396, "c_A": 4.385, "c_over_a": 1.291, "mean_u": 0.529, "least_and_most_buckling_of_a_column_A": [-0.15, -0.08], "volume_per_cation_site_A3": 21.9, "by_element": {"Al": {"coordination": 4.2, "bond_A": 1.948, "bader_charge_e": 2.51}, "Hf": {"coordination": 4.7, "bond_A": 2.073, "bader_charge_e": 2.35}, "Sc": {"coordination": 4.7, "bond_A": 2.107, "bader_charge_e": 1.89}, "Zn": {"coordination": 4.2, "bond_A": 2.079, "bader_charge_e": 1.1}, "N": {"coordination": 4.2, "bond_A": 1.988, "bader_charge_e": -2.29}}}, "gap_eV": {"r²SCAN+rVV10": 2.25, "HSE06": 3.06}}}}, "lowest_free_path_found": {"search": "PET-MAD relaxed 10 paths, towards 1 reversed state. The one that was kept, by its r²SCAN+rVV10 top, began as the route by the layered hexagonal structure, taken by single columns. It has 19 high summits in PET-MAD, of which r²SCAN+rVV10 refined 1.", "barrier_meV_per_formula_unit": {"r²SCAN+rVV10": 69.2, "r²SCAN": 66.4, "PBEsol": 64.7, "LDA": 66.4, "HSE06": 64.9}, "r²SCAN+rVV10": {"barrier_eV_per_cell": 3.32, "barrier_over_the_lowest_uniform_one": 0.7, "columns_at_the_top": {"under a fifth of the way": 9, "on their way": 1, "over four fifths of the way": 14}}, "top": {"r²SCAN+rVV10": {"a_A": 3.267, "c_A": 5.022, "c_over_a": 1.537, "mean_u": 0.5207, "least_and_most_buckling_of_a_column_A": [-0.63, 0.61], "volume_per_cation_site_A3": 23.21, "by_element": {"Al": {"coordination": 3.9, "bond_A": 1.899, "bader_charge_e": 2.5}, "Hf": {"coordination": 4.0, "bond_A": 2.033, "bader_charge_e": 2.34}, "Sc": {"coordination": 4.0, "bond_A": 2.077, "bader_charge_e": 1.89}, "Zn": {"coordination": 3.9, "bond_A": 2.045, "bader_charge_e": 1.07}, "N": {"coordination": 3.8, "bond_A": 1.939, "bader_charge_e": -2.28}}}, "gap_eV": {"r²SCAN+rVV10": 3.11, "HSE06": 4.0}}}, "changes": {"from": "AlN with Sc on 25% of the cation sites, stress-free", "the barrier to uniform reversal by the layered hexagonal structure, in meV per formula unit": {"r²SCAN+rVV10": -18.5, "r²SCAN": -18.5, "PBEsol": -16.4, "LDA": -16.1, "HSE06": -18.5, "methods_agree_on_the_sign": "yes"}, "the barrier on the lowest free path found, in meV per formula unit": {"r²SCAN+rVV10": -6.0, "r²SCAN": -6.8, "PBEsol": -6.7, "LDA": -7.0, "HSE06": -7.4, "methods_agree_on_the_sign": "yes"}, "the polarisation that reverses by the layered hexagonal structure, in μC/cm²": {"r²SCAN+rVV10": -3.8, "r²SCAN": -3.7, "PBEsol": -4.1, "LDA": -4.4, "methods_agree_on_the_sign": "yes"}}, "r²SCAN+rVV10_structure_at_the_top_by_the_layered_hexagonal_structure": {"cell_A": [[10.188, 0.0, 0.0], [0.0, 11.764, 0.0], [0.0, 0.0, 8.77]], "fractional_positions": {"Al": "0.9965 0.0016 0.9648; 0.1572 0.2461 0.9789; 0.9973 0.1610 0.2186; 0.1665 0.4124 0.2083; 0.9964 0.0000 0.4649; 0.1591 0.2492 0.4534; 0.9955 0.1587 0.7119; 0.9970 0.5025 0.9864; 0.1592 0.9218 0.2194; 0.9988 0.5043 0.4435; 0.1576 0.7517 0.4591; 0.9943 0.6735 0.7154; 0.1581 0.9168 0.7103; 0.3307 0.1695 0.2149; 0.4997 0.4131 0.2119; 0.5046 0.2492 0.4609; 0.3354 0.5003 0.9689; 0.5063 0.7498 0.9591; 0.5031 0.9192 0.2187; 0.5070 0.7545 0.4691; 0.5065 0.9180 0.7107; 0.8391 0.2422 0.9669; 0.6713 0.1612 0.2255; 0.6720 0.9973 0.4607; 0.8358 0.2436 0.4639; 0.6709 0.1582 0.7062; 0.8345 0.7525 0.9608; 0.8394 0.9180 0.2218; 0.6667 0.5027 0.4643; 0.8377 0.7525 0.4666; 0.6736 0.6775 0.7096; 0.8357 0.9178 0.7072", "Hf": "0.1566 0.4152 0.7258; 0.8330 0.4167 0.7208", "Sc": "0.1548 0.7515 0.9746; 0.3292 0.9964 0.9701; 0.5073 0.2479 0.9772; 0.3321 0.9978 0.4652; 0.3306 0.1676 0.7180; 0.5091 0.4169 0.7251; 0.3364 0.6703 0.2186; 0.3340 0.4951 0.4631; 0.3328 0.6769 0.7158; 0.6746 0.9946 0.9714; 0.8285 0.4094 0.2151; 0.6709 0.6711 0.2171", "Zn": "0.9972 0.6725 0.2117; 0.6679 0.5088 0.9686", "N": "0.9989 0.0026 0.2349; 0.1605 0.2484 0.2248; 0.0014 0.1640 0.4792; 0.1501 0.4103 0.4791; 0.9973 0.9999 0.7273; 0.1475 0.2433 0.7399; 0.9973 0.1630 0.9841; 0.1642 0.4164 0.9815; 0.0096 0.4970 0.2226; 0.1652 0.7623 0.2330; 0.9994 0.6629 0.4905; 0.1521 0.9138 0.4784; 0.9955 0.5128 0.7397; 0.1529 0.7585 0.7273; 0.9831 0.6603 0.9665; 0.1515 0.9245 0.9848; 0.3325 0.0033 0.2287; 0.5023 0.2459 0.2342; 0.3291 0.1811 0.4739; 0.5112 0.4098 0.4807; 0.3319 0.9886 0.7256; 0.5155 0.2401 0.7292; 0.3215 0.1740 0.9867; 0.4958 0.4221 0.9838; 0.3311 0.4852 0.2260; 0.5022 0.7632 0.2385; 0.3331 0.6762 0.4778; 0.5128 0.9163 0.4795; 0.3300 0.4983 0.7351; 0.5136 0.7589 0.7232; 0.3441 0.6635 0.9771; 0.5007 0.9065 0.9836; 0.6696 0.9982 0.2348; 0.8354 0.2353 0.2395; 0.6684 0.1630 0.4741; 0.8382 0.4144 0.4779; 0.6710 0.9982 0.7239; 0.8328 0.2359 0.7244; 0.6835 0.1673 0.9905; 0.8448 0.4046 0.9758; 0.6544 0.4944 0.2442; 0.8378 0.7623 0.2402; 0.6701 0.6689 0.4833; 0.8353 0.9198 0.4790; 0.6740 0.5168 0.7165; 0.8346 0.7578 0.7205; 0.6708 0.6796 0.9720; 0.8485 0.9104 0.9828"}}, "run_times": ["one route's r²SCAN+rVV10 relaxations and elastic bands in our DFT code, with starts and steps from PET-MAD (96 atoms): 743 s on 8 vCPUs (AMD EPYC 9755).", "a search for paths with PET-MAD, and its r²SCAN+rVV10 saddles in our DFT code, 2 runs (96 atoms): 2,887 to 7,261 s each on 16 vCPUs (AMD EPYC 9755).", "r²SCAN+rVV10 single points in our DFT code, with a search for lower electronic states and Bader charges (96 atoms): 712 s on 8 vCPUs (AMD EPYC 9755).", "the phases, bands and saddle relaxed again in r²SCAN, in our DFT code, with steps from PET-MAD (96 atoms): 631 s on 8 vCPUs (AMD EPYC 9755).", "r²SCAN single points in our DFT code, with a search for lower electronic states (96 atoms): 338 s on 8 vCPUs (AMD EPYC 9755).", "the phases, bands and saddle relaxed again in PBEsol, in our DFT code, with steps from PET-MAD (96 atoms): 738 s on 8 vCPUs (AMD EPYC 9755).", "PBEsol single points in our DFT code, with a search for lower electronic states (96 atoms): 76 s on 8 vCPUs (AMD EPYC 9755).", "the phases, bands and saddle relaxed again in LDA, in our DFT code, with steps from PET-MAD (96 atoms): 447 s on 8 vCPUs (AMD EPYC 9755).", "LDA single points in our DFT code, with a search for lower electronic states (96 atoms): 87 s on 8 vCPUs (AMD EPYC 9755).", "HSE06 single points in our DFT code, with a search for lower electronic states (96 atoms): 41 s on one H100.", "r²SCAN+rVV10 single points in our DFT code, with a search for lower electronic states and Berry phases (96 atoms): 518 s on 8 vCPUs (AMD EPYC 9755).", "r²SCAN single points in our DFT code, with a search for lower electronic states and Berry phases (96 atoms): 548 s on 8 vCPUs (AMD EPYC 9755).", "PBEsol single points in our DFT code, with a search for lower electronic states and Berry phases (96 atoms): 151 s on 8 vCPUs (AMD EPYC 9755).", "LDA single points in our DFT code, with a search for lower electronic states and Berry phases (96 atoms): 111 s on 8 vCPUs (AMD EPYC 9755)."]}